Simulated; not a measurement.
{"property": "core-level binding energies and their shifts (XPS)", "surface": "GaN(10-10), with one NH₂ on each top Ga and one H on each top N", "species": "What this step leaves on the surface.", "step": "Surface group's replacement, on GaN(10-10), with one NH₂ on each top Ga and one H on each top N: aniline replaces a surface NH₂ with NHPh, releasing NH₃", "equation": "NH₂* + aniline → NHPh* + NH₃", "notation": "A star marks what is bound to the surface.", "molecules": ["aniline", "NH₃, ammonia"], "structure_from": "r²SCAN+rVV10 in our DFT code relaxed it, after a search with a learned potential. In that functional the step's energy is -0.32 eV, where a negative one is downhill. That doesn't show that the step occurs, and the product may have lower forms.", "series": ["Core levels after a step on several surfaces: aniline replaces a surface NH₂ with NHPh, releasing NH₃, changing the surface", "Core levels after a step on GaN(10-10), with one NH₂ on each top Ga and one H on each top N: HY replaces a surface NH₂ with Y, releasing NH₃, changing the molecule HY"], "slab": "The slab was cut from the bulk crystal, with 4 bilayers and the same ending on its back. That and the lowest 2 bilayers are held. The best arrangements from annealing with the learned potential PET-MAD-S were at most 0.01 eV lower in DFT. Here its cell has 48 Ga, 60 N, 40 H and 6 C in all, on 0.99 nm², which makes 1.01 of the added species per nm².", "definition": "A binding energy is the energy that takes one electron out of that atom's core shell, with the other electrons relaxed and the nuclei held, as in the main line of an X-ray photoelectron spectrum (XPS). It counts from the clean face's vacuum level, with the substrate's own lines held where they are on the clean face, as spectra are aligned in practice. A measured spectrum counts from the sample's Fermi level, and so lies several eV lower, so it's the distances between the lines here, the substrate's included, that compare with one. A shift is this line less the other, so that a positive one is a higher binding energy. Its initial-state part is the change in the depth of the shell's Kohn–Sham level without a hole, and its final-state part is the rest, which is negative where the hole is better screened. Satellites, multiplets and vibrations are left out.", "method": "Plane-wave PAW DFT in VASP 6.6.1, in r²SCAN, HSE06 and PBEsol, all on that one structure, with a cutoff of 450 eV, real-space projectors, Gaussian smearing of 0.05 eV, the Γ point, and the Coulomb kernel cut off across the vacuum. The PAW files are Ga_d, N_GW, H and C. Each energy is the difference of two self-consistent total energies, with and without the hole (ΔSCF). The hole is spherical and has no spin, and the rest of the core is frozen. The runs have no spin. The electron leaves the slab. Our own classical correction turns the thin slab, with a hole in every cell, into a thick solid with one hole. It treats the hole as a charge in a layered dielectric (after Komsa and Pasquarello, Phys. Rev. Lett. 110, 095505, 2013), whose permittivity is the slab's own answer to a field in r²SCAN. With a hole the bands' fillings are held, with few or no empty bands, so VASP's warnings of too few bands and of their order are expected. The energy is minimised until a step gains under 3 meV, or for at most 16 steps (twice, if those still gain over 30), in PBEsol from the ground state's orbitals, and then in each other functional from the last one's. That aims at the state which grows out of the ground state, though where the hole pulls an empty level down, electrons can drift into it. Charges are Bader's, from critic2, and count the hole's own. They're only a rough guide to a shift, since a hole makes its atom's basin swell, and the border between two atoms of one element moves easily. So a species' gain of Bader electrons overstates what the hole draws from the slab, most of all where its atom is bonded to the surface. A bond here is a distance within about 0.4 Å of the sum of two covalent radii.", "scale": "The calculation gives only differences, so each functional is made to match one measured line of each element, which no shift depends on: N 1s at 405.52 eV in NH3 gas (as given by Jana and Herbert, 2023); C 1s at 290.84 eV in CH4 gas (as given by Wang and Chong, 2025); Ga 2p3/2 at 1116.4 eV from the Fermi level in gallium (as given by the X-Ray Data Booklet), with HSE06 made to match r²SCAN on GaMe3 gas instead. ", "known_errors": "Our lab check was on OH, water and small molecules on oxides, half of them on TiO₂. r²SCAN missed 14 measured shifts between two lines of one element in one sample by 0.30 eV on average, or 11% of their mean size (HSE06 by 0.31 eV and PBEsol by 0.29 eV), and by 1.1 at most, and had the right sign in 14 of the 14 of 0.2 eV or more. It missed 4 distances between lines of unlike elements by 0.34 eV on average, or 0.16% (HSE06 by 0.26 eV and PBEsol by 0.53 eV), and by 0.5 at most. That met our own marks. It had no case like this one, with such a species on this sort of substrate, so these values' errors may be larger. The scale of Ga is set in a metallic crystal, and carries over to other materials less well. On such scales r²SCAN's binding energies of gases were off from measurements by -0.1 to +0.1 eV for Sn, -1.2 to -0.3 eV for Ti, -1.1 to -0.3 eV for Cr, +0.3 to +0.4 eV for Fe and +0.2 to +0.9 eV for Co (at most 0.3%), and no other element was tested. A distance between such a line and another element's has that error too, and shifts between like compounds should be surer. On the molecules by which we chose the PAW files, r²SCAN's shifts differed on average from those of all-electron PySCF, whose whole core relaxes, by 0.04 eV for N (1%; 8 molecules; 0.02 eV in the final-state part alone), 0.05 eV for C (1%; 10 molecules; 0.03 eV in the final-state part alone) and 0.04 eV for Ga (2%; 4 molecules; 0.29 eV in the final-state part alone). In tests on a few insulators and semiconductors, a line moved by 0.03 eV on average and 0.16 at most with the holes twice as far apart, at the same coverage (21 holes, in PBEsol); by 0.03 eV on average and 0.10 at most with a thicker slab (9 holes, in PBEsol); by 0.01 eV on average and 0.08 at most with a finer k-mesh (15 holes, in PBEsol); by 0.03 eV on average and 0.13 at most with a cutoff of 600 eV and exact projectors (9 holes, in r²SCAN). Between our thin slabs of one compound, the distance of the substrate's own lines from each other varies by up to about 0.4 eV (0.7 in SrTiO₃). No shift of a surface species from a free molecule was checked against measurements, and such a one also has the error of the face's vacuum level. The lines are for this coverage, and include the field of the species in the other cells. In three PBEsol tests outside metals, a quarter of the coverage moved a line by 0.14 to 0.37 eV, or 14 to 27% of the species' change to the vacuum level. A line also depends on its structure: bonds 0.02 Å shorter moved one molecule's Hf 4f by 0.22 eV.", "substrate": {"about": "Its own lines are of a hole on one atom near the clean slab's middle, which is only 6 Å under its outermost atoms, moved by their initial-state shifts to the mean of that element's atoms there.", "binding_energy_eV": {"Ga 2p3/2": {"r²SCAN": 1121.02, "HSE06": 1121.1, "PBEsol": 1120.82}, "N 1s": {"r²SCAN": 401.07, "HSE06": 401.18, "PBEsol": 401.23}}, "electronic_permittivity_in_the_slab's_middle_in_r²SCAN": 5.3, "change_of_the_vacuum_level_from_the_clean_face's_in_r²SCAN_eV": 0.39}, "lines": [{"line": "N 1s", "atom": "N1", "which_is": "N in C6H6N, bonded to H and C, and to Ga of the surface", "atoms_like_it_with_itself": 1, "bond_lengths_ang": {"H": [1.02], "C": [1.39], "surface Ga": [1.9]}, "hydrogen_bonds": ["accepted from N, 2.37 Å from the H", "donated to N, 2.27 Å from the H"], "height_over_the_clean_face's_outermost_heavy_atom_ang": 0.0, "binding_energy_eV": {"r²SCAN": 401.99, "HSE06": 402.05, "PBEsol": 402.05}, "shifts": [{"from": "the substrate's own line", "eV": {"r²SCAN": 0.92, "HSE06": 0.86, "PBEsol": 0.81}, "initial-state_part_in_r²SCAN_eV": -0.02, "final-state_part_in_r²SCAN_eV": 0.94}, {"from": "free aniline's N bonded to 2 H and C", "eV": {"r²SCAN": -3.29, "HSE06": -3.23, "PBEsol": -3.26}, "initial-state_part_in_r²SCAN_eV": -1.0, "final-state_part_in_r²SCAN_eV": -2.29}], "in_r²SCAN": {"bader_charge_without_and_with_the_hole_e": [-1.41, -1.29], "species'_gain_of_bader_electrons_with_the_hole": 0.28, "correction_for_the_hole's_images_already_included_eV": 3.95}}, {"line": "C 1s", "atom": "C2", "which_is": "C in C6H6N, bonded to N and 2 C", "atoms_like_it_with_itself": 1, "bond_lengths_ang": {"N": [1.39], "C": [1.4, 1.41]}, "height_over_the_clean_face's_outermost_heavy_atom_ang": 1.2, "binding_energy_eV": {"r²SCAN": 289.56, "HSE06": 289.69, "PBEsol": 289.55}, "shifts": [{"from": "free aniline's C bonded to N and 2 C", "eV": {"r²SCAN": -1.78, "HSE06": -1.72, "PBEsol": -1.85}, "initial-state_part_in_r²SCAN_eV": -0.43, "final-state_part_in_r²SCAN_eV": -1.35}], "in_r²SCAN": {"bader_charge_without_and_with_the_hole_e": [0.34, -0.83], "species'_gain_of_bader_electrons_with_the_hole": 0.17, "correction_for_the_hole's_images_already_included_eV": 4.19}}, {"line": "C 1s", "atom": "C3", "which_is": "C in C6H6N, bonded to H and 2 C", "atoms_like_it_with_itself": 5, "bond_lengths_ang": {"H": [1.09], "C": [1.39, 1.41]}, "height_over_the_clean_face's_outermost_heavy_atom_ang": 2.4, "binding_energy_eV": {"r²SCAN": 288.19, "HSE06": 288.28, "PBEsol": 288.22}, "shifts": [{"from": "free aniline's C bonded to H and 2 C (the mean of 2 such atoms, at 289.86 eV in r²SCAN)", "eV": {"r²SCAN": -1.67, "HSE06": -1.63, "PBEsol": -1.73}, "initial-state_part_in_r²SCAN_eV": -0.42, "final-state_part_in_r²SCAN_eV": -1.25}], "in_r²SCAN": {"bader_charge_without_and_with_the_hole_e": [0.01, -1.27], "species'_gain_of_bader_electrons_with_the_hole": 0.15, "range_of_the_like_atoms'_initial-state_shifts_from_this_one_eV": [-0.12, 0.16], "correction_for_the_hole's_images_already_included_eV": 4.25}}, {"line": "Ga 2p3/2", "atom": "Ga4", "which_is": "surface Ga bonded to 3 N, and to N of the species", "atoms_like_it_with_itself": 1, "bond_lengths_ang": {"N": [1.95, 1.95, 1.95], "species N": [1.9]}, "height_over_the_clean_face's_outermost_heavy_atom_ang": -1.8, "binding_energy_eV": {"r²SCAN": 1121.13, "HSE06": 1121.21, "PBEsol": 1120.93}, "shifts": [{"from": "the substrate's own line", "eV": {"r²SCAN": 0.11, "HSE06": 0.11, "PBEsol": 0.12}, "initial-state_part_in_r²SCAN_eV": -0.02, "final-state_part_in_r²SCAN_eV": 0.13}], "in_r²SCAN": {"bader_charge_without_and_with_the_hole_e": [1.65, 1.98], "correction_for_the_hole's_images_already_included_eV": 3.72}}], "agreement_of_the_functionals": {"shifts_whose_sign_they_agree_on": 5, "shifts_whose_sign_they_disagree_on": 0, "their_mean_span": "0.08 eV, or 5% of the shifts' mean size"}, "clean_face's_top_atoms'_binding_energies_in_r²SCAN_eV": ["N bonded to 2 H and Ga, 0.0 Å deep: 401.96", "Ga bonded to 4 N, 1.7 Å deep: 1121.12", "N bonded to H and 3 Ga, 1.8 Å deep: 401.97", "N bonded to 4 Ga, 2.7 Å deep: 401.12", "Ga bonded to 4 N, 2.7 Å deep: 1121.24"], "structure": {"about": "In Å, with z along the outward normal. The atoms with lines are numbered, and the rest of the species and the slab's nearest atoms follow.", "cell_ang": [[10.845, 0.0, 0.0], [-4.937, 9.095, 0.0], [0.0, 0.0, 28.0]], "atoms": ["N1 0.00 0.00 0.00", "C2 -0.22 0.75 1.15", "C3 -0.71 0.13 2.32", "Ga4 -0.16 0.61 -1.79", "C -0.93 0.86 3.48", "C -0.65 2.22 3.52", "C -0.15 2.84 2.38", "C 0.06 2.12 1.22", "H -0.45 -0.91 0.10", "H -0.92 -0.94 2.30", "H -1.31 0.36 4.36", "H -0.82 2.79 4.43", "H 0.08 3.90 2.39", "H 0.47 2.63 0.35", "N 1.53 0.82 -2.73", "N -1.25 -0.70 -2.74", "N -1.08 2.32 -1.89", "H -1.26 2.67 -0.94", "H -2.58 -0.91 0.68", "H 1.24 -1.90 -0.93", "N -2.61 -1.61 -0.05", "H 1.55 4.21 -0.94", "H 2.23 0.78 0.22", "H -0.26 5.31 0.20", "H 3.04 2.09 0.68", "N 1.73 3.82 -1.88", "N 3.00 1.39 -0.05", "H -1.57 -3.38 -0.95", "N 1.40 -2.23 -1.89", "Ga 2.66 2.10 -1.77", "Ga -2.94 -0.93 -1.77", "Ga -0.33 -2.39 -2.76", "Ga 2.47 -0.87 -2.76", "Ga -1.55 -0.14 -4.57", "H -3.33 -2.28 0.22", "Ga 1.24 1.38 -4.56", "Ga -2.80 2.16 -2.77", "Ga 0.00 3.68 -2.76"]}, "run_times": ["the ground state of a slab in VASP, in PBEsol and then r²SCAN and then HSE06, with its answer to a field (154 atoms): 2,209 s on 16 vCPUs (AMD EPYC).", "a core hole of a slab in VASP, in PBEsol and then r²SCAN and then HSE06, 4 runs (154 atoms): 1,638 to 1,833 s each on 16 vCPUs (AMD EPYC)."]}